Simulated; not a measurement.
{"material": "amorphous SiO₂/largely crystalline HfO₂ with an oxide layer of 75% Ba and 25% Ga", "family": "dipole layers between amorphous silica and largely crystalline hafnia", "design": {"dopant": "Ba", "codopant": "Ga", "share": 25}, "added_cations_1e14_per_cm2": {"Ba": 5.44, "Ga": 1.81}, "method": "Learned potentials made this structure. NEP89 quenched the two films, and PET-MAD relaxed them, and then, with every mass set to 25 u, melted the middle of the stack at 5000 K, held it at 3200 K for 4.5 ps, cooled it to 1400 K in 9 ps and then to 100 K, and relaxed it. r²SCAN at 500 eV (PAW, Γ point, dipole correction) then relaxed it for up to 12 steps, towards 0.12 eV/Å. Atoms tagged 0 stayed where the potentials put them, and those tagged 2 moved as one body. The undoped stacks' and crystalline oxides' values were calculated beforehand in the DFT code, with the same PAW files. A threshold shift is the vacuum step of a blank, which is the same stack with a layer of HfO₂, less this stack's.", "check_against_measurements": "This method missed its check: for six elements, differences between mean shifts were 0.32 V off, where 0.25 was allowed and predicting no change gives 0.44. That supports a large change's direction, and not its size. The other quantities are unchecked. No measured shift was compared for Ba. No measured shift was compared for Ga.", "limits": "There is no silicon channel, gate metal or fixed charge, and the layer was put at the interface by hand. The potentials have no explicit long-range electrostatics. PET-MAD's energies favour large dipoles more than r²SCAN's do, so it probably exaggerates differences between layers. The slab's free faces can set its gap. The melt's height is fixed by an assumed volume for each oxide, which the added thickness mostly repeats.", "note": "This is one small glass. Its step scatters from glass to glass by 0.6 to 1.2 V, depending on the layer, so only the mean of many is a prediction. A state's shares are as the DFT code divides it among the atoms, and another division would give other shares.", "zero_of_the_shifts": "The blank only adds HfO₂ to HfO₂, which should shift nothing, yet its vacuum step lies 0.26 ± 0.05 V from that of the stack with no layer, for an unknown cause. So the zero of these shifts is unsure by about that much, and those from the blank were mostly more negative than the measured ones.", "threshold_shift_of_all_cells_V": {"mean": -0.986, "standard_error": 0.088, "cells": 128, "mean_from_the_stack_with_no_layer": -0.721}, "r2SCAN": {"vacuum_step_hafnia_less_silica_eV": 0.213, "slab_gap_eV": 3.828, "highest_filled_state_shares": {"Si": 0.0, "O": 0.96, "Hf": 0.04, "Ba": 0.0, "Ga": 0.0}, "lowest_empty_state_shares": {"Si": 0.2, "O": 0.69, "Hf": 0.03, "Ba": 0.07, "Ga": 0.01}, "threshold_shift_V": -2.13, "largest_force_left_eV_per_angstrom": 0.118, "dopants": {"Ba": {"effective_coordination_number": 5.68, "oxygen_bond_angstrom": 2.672, "share_of_its_oxygens_on_Si": 0.34, "share_of_its_oxygens_on_Hf": 0.69}, "Ga": {"effective_coordination_number": 4.0, "oxygen_bond_angstrom": 1.861, "share_of_its_oxygens_on_Si": 0.14, "share_of_its_oxygens_on_Hf": 0.71}}, "Si_O_Si_bridges": 45, "oxygens_on_one_Si": 6, "O_O_bonds": 0}, "structure_from_the_learned_potentials": {"cell_angstrom": [10.5, 10.5, 29.0], "elements": "Si Si O O Si O Si O O O O O Si O O O Si O O O O Si O O Si O O O O O Si O O O O O O Si O O Si O O O Si O O O O O O Si O Si O O O Si O Si Si O Si Si Si Si Si O Si O Si O O O O Hf O Hf O O Hf O O Hf Hf Hf O Hf Hf O Hf O O O O O O O O Hf Hf O O O Hf Hf O Hf O O O O O Hf O O Hf Hf O O O Hf O O O O O Hf O O O Hf Hf O O O O Hf Hf Hf O O O O O O O Ba Ga Ba O Ba O O Ba Ba O O Ga Ba O", "tags": "11101100101010010100111100111001100011101110011100100000011110100000011022212222111112112111122221212221221222112112221111211121112221221121212111111111111111111", "positions_angstrom": [[10.144, 7.325, 11.41], [9.697, 4.404, 11.12], [9.624, 7.473, 9.859], [8.092, 8.083, 7.565], [0.182, 2.772, 8.9], [9.39, 8.179, 12.5], [3.524, 4.917, 7.59], [3.116, 3.634, 6.646], [3.11, 8.486, 10.312], [4.098, 6.416, 5.098], [4.141, 3.226, 11.219], [0.769, 2.7, 5.669], [2.844, 7.461, 11.541], [2.774, 8.664, 6.068], [2.64, 6.227, 7.231], [7.718, 1.606, 9.471], [5.498, 5.743, 5.731], [0.071, 4.182, 9.761], [1.29, 6.825, 5.143], [4.812, 10.078, 5.662], [5.447, 9.086, 9.678], [4.184, 4.725, 10.472], [9.941, 5.762, 11.928], [3.754, 0.535, 10.567], [6.309, 0.128, 5.856], [5.06, 5.32, 7.237], [6.043, 8.603, 12.34], [2.055, 8.882, 15.329], [3.296, 4.584, 9.144], [6.863, 2.955, 7.3], [2.055, 2.389, 6.625], [5.198, 2.082, 9.084], [3.225, 8.046, 13.003], [10.346, 6.828, 7.484], [1.585, 2.335, 8.184], [8.13, 5.674, 8.578], [0.72, 0.87, 12.598], [7.54, 0.787, 10.856], [6.073, 1.3, 11.471], [6.619, 6.899, 5.674], [10.2, 1.628, 11.679], [10.409, 1.632, 10.04], [7.044, 7.057, 10.516], [3.594, 10.123, 8.097], [2.75, 7.057, 5.837], [8.063, 4.514, 10.878], [5.721, 4.939, 10.008], [7.671, 9.713, 10.581], [6.418, 1.572, 5.097], [9.166, 7.465, 5.243], [8.646, 1.145, 11.961], [3.431, 10.082, 6.491], [10.021, 4.987, 5.732], [7.791, 7.989, 5.957], [2.642, 0.963, 6.127], [6.151, 4.342, 5.123], [6.517, 0.387, 7.442], [3.202, 7.943, 14.647], [1.256, 7.351, 11.48], [3.947, 9.682, 9.626], [4.75, 1.811, 10.613], [9.66, 3.036, 7.652], [7.212, 5.541, 9.921], [9.029, 7.041, 8.404], [10.364, 6.546, 5.873], [6.956, 3.012, 5.667], [6.589, 1.735, 8.327], [8.534, 3.008, 5.27], [9.867, 3.431, 6.078], [10.127, 3.218, 12.123], [6.505, 8.598, 10.828], [7.341, 9.453, 5.404], [5.946, 7.427, 23.897], [8.338, 9.176, 21.889], [3.139, 0.426, 23.844], [0.375, 1.052, 18.39], [5.617, 2.176, 22.086], [9.755, 0.422, 22.375], [5.946, 0.427, 23.897], [3.089, 9.177, 21.887], [5.39, 7.914, 17.102], [6.99, 1.035, 19.081], [4.009, 6.19, 17.801], [0.168, 8.396, 18.912], [7.455, 5.536, 16.564], [7.09, 9.176, 23.474], [8.956, 4.998, 17.775], [8.238, 2.33, 19.831], [4.504, 7.426, 22.37], [0.05, 3.402, 15.311], [7.748, 0.306, 17.392], [9.553, 9.874, 17.904], [1.666, 10.019, 18.805], [5.617, 5.676, 22.085], [3.088, 2.177, 21.888], [0.697, 0.423, 23.9], [3.088, 5.679, 21.888], [5.754, 4.269, 17.541], [8.387, 3.927, 23.849], [5.308, 5.396, 19.236], [1.842, 5.673, 23.475], [5.946, 3.927, 23.898], [0.367, 9.175, 22.087], [3.942, 1.602, 17.744], [7.091, 5.675, 23.475], [1.842, 2.174, 23.475], [6.782, 6.638, 18.381], [7.091, 2.175, 23.475], [0.696, 3.924, 23.903], [3.137, 3.926, 23.843], [4.002, 9.133, 17.868], [0.574, 7.042, 17.695], [8.338, 2.177, 21.89], [3.29, 8.914, 19.798], [8.67, 0.77, 15.441], [3.138, 7.426, 23.846], [9.754, 7.424, 22.375], [4.505, 3.927, 22.371], [4.117, 0.3, 20.28], [9.637, 4.001, 20.238], [9.514, 7.261, 20.144], [8.498, 5.559, 19.645], [0.366, 5.674, 22.088], [2.974, 6.372, 15.019], [1.237, 0.914, 16.504], [6.767, 9.234, 16.763], [0.366, 2.174, 22.09], [3.458, 2.056, 19.639], [4.555, 7.318, 20.163], [9.718, 0.932, 20.142], [0.698, 7.424, 23.9], [1.843, 9.173, 23.474], [9.754, 3.924, 22.376], [8.456, 6.835, 15.508], [8.387, 7.426, 23.849], [8.387, 0.425, 23.848], [7.664, 4.117, 15.181], [8.866, 2.703, 15.867], [4.506, 0.428, 22.372], [2.969, 10.457, 16.541], [5.616, 9.177, 22.084], [1.617, 2.449, 19.165], [8.338, 5.678, 21.89], [4.172, 3.908, 20.094], [6.983, 4.242, 19.895], [1.732, 7.762, 20.029], [9.109, 2.142, 17.843], [7.287, 6.514, 13.336], [4.18, 5.383, 16.104], [10.288, 9.688, 14.388], [6.591, 1.721, 16.348], [6.035, 0.042, 14.215], [5.732, 6.369, 15.725], [3.964, 3.673, 15.618], [0.323, 5.942, 15.551], [1.634, 5.28, 19.609], [3.812, 0.836, 15.066], [3.624, 5.988, 11.35], [5.102, 2.685, 16.728], [2.131, 2.549, 14.141], [4.544, 8.587, 15.308]]}, "structure_after_r2SCAN": {"cell_angstrom": [10.5, 10.5, 29.0], "elements": "Si Si O O Si O Si O O O O O Si O O O Si O O O O Si O O Si O O O O O Si O O O O O O Si O O Si O O O Si O O O O O O Si O Si O O O Si O Si Si O Si Si Si Si Si O Si O Si O O O O Hf O Hf O O Hf O O Hf Hf Hf O Hf Hf O Hf O O O O O O O O Hf Hf O O O Hf Hf O Hf O O O O O Hf O O Hf Hf O O O Hf O O O O O Hf O O O Hf Hf O O O O Hf Hf Hf O O O O O O O Ba Ga Ba O Ba O O Ba Ba O O Ga Ba O", "tags": "11101100101010010100111100111001100011101110011100100000011110100000011022212222111112112111122221212221221222112112221111211121112221221121212111111111111111111", "positions_angstrom": [[10.183, 7.303, 11.388], [9.678, 4.376, 11.116], [9.642, 7.462, 9.844], [8.092, 8.083, 7.565], [0.179, 2.761, 8.906], [9.458, 8.194, 12.458], [3.524, 4.917, 7.59], [3.116, 3.634, 6.646], [3.085, 8.423, 10.21], [4.098, 6.416, 5.098], [4.146, 3.183, 11.199], [0.769, 2.7, 5.669], [2.874, 7.426, 11.473], [2.774, 8.664, 6.068], [2.64, 6.227, 7.231], [7.737, 1.63, 9.445], [5.498, 5.743, 5.731], [0.066, 4.17, 9.76], [1.29, 6.825, 5.143], [4.812, 10.078, 5.662], [5.439, 9.063, 9.633], [4.198, 4.681, 10.454], [9.923, 5.745, 11.906], [3.753, 0.49, 10.567], [6.309, 0.128, 5.856], [5.06, 5.32, 7.237], [6.115, 8.628, 12.274], [2.248, 8.881, 15.228], [3.295, 4.56, 9.132], [6.863, 2.955, 7.3], [2.055, 2.389, 6.625], [5.186, 2.048, 9.066], [3.3, 8.088, 12.873], [10.346, 6.828, 7.484], [1.585, 2.335, 8.184], [8.13, 5.674, 8.578], [0.735, 0.829, 12.573], [7.565, 0.759, 10.8], [6.094, 1.258, 11.416], [6.619, 6.899, 5.674], [10.202, 1.586, 11.678], [10.419, 1.612, 10.031], [7.02, 7.043, 10.446], [3.594, 10.123, 8.097], [2.75, 7.057, 5.837], [8.052, 4.495, 10.854], [5.725, 4.886, 9.964], [7.693, 9.701, 10.447], [6.418, 1.572, 5.097], [9.166, 7.465, 5.243], [8.65, 1.086, 11.925], [3.431, 10.082, 6.491], [10.021, 4.987, 5.732], [7.791, 7.989, 5.957], [2.642, 0.963, 6.127], [6.151, 4.342, 5.123], [6.517, 0.387, 7.442], [3.379, 7.957, 14.514], [1.293, 7.241, 11.451], [3.938, 9.649, 9.613], [4.752, 1.764, 10.598], [9.66, 3.036, 7.652], [7.2, 5.518, 9.9], [9.029, 7.041, 8.404], [10.364, 6.546, 5.873], [6.956, 3.012, 5.667], [6.589, 1.735, 8.327], [8.534, 3.008, 5.27], [9.867, 3.431, 6.078], [10.09, 3.18, 12.106], [6.53, 8.596, 10.758], [7.341, 9.453, 5.404], [6.157, 7.41, 23.664], [8.549, 9.159, 21.656], [3.349, 0.409, 23.611], [0.593, 1.044, 18.2], [5.828, 2.16, 21.853], [9.966, 0.406, 22.142], [6.156, 0.41, 23.664], [3.3, 9.161, 21.654], [5.617, 7.929, 16.919], [7.207, 1.019, 18.891], [4.207, 6.19, 17.617], [0.365, 8.37, 18.662], [7.66, 5.559, 16.378], [7.3, 9.159, 23.241], [9.13, 4.889, 17.533], [8.447, 2.324, 19.623], [4.715, 7.41, 22.137], [0.26, 3.45, 15.173], [7.965, 0.333, 17.2], [9.778, 9.864, 17.622], [1.884, 10.001, 18.553], [5.828, 5.659, 21.852], [3.299, 2.161, 21.655], [0.907, 0.406, 23.667], [3.299, 5.663, 21.655], [5.953, 4.295, 17.331], [8.597, 3.91, 23.616], [5.519, 5.411, 19.06], [2.052, 5.657, 23.242], [6.156, 3.911, 23.666], [0.577, 9.158, 21.854], [4.15, 1.617, 17.544], [7.302, 5.659, 23.242], [2.052, 2.157, 23.242], [7.013, 6.633, 18.194], [7.301, 2.158, 23.242], [0.907, 3.908, 23.67], [3.347, 3.909, 23.61], [4.235, 9.138, 17.667], [0.724, 7.021, 17.43], [8.549, 2.161, 21.658], [3.49, 8.909, 19.577], [8.877, 0.863, 15.252], [3.349, 7.41, 23.613], [9.964, 7.407, 22.142], [4.716, 3.91, 22.138], [4.322, 0.288, 20.05], [9.852, 3.986, 20.002], [9.731, 7.232, 19.899], [8.709, 5.538, 19.422], [0.577, 5.657, 21.855], [3.168, 6.376, 14.843], [1.456, 0.946, 16.297], [6.979, 9.262, 16.548], [0.576, 2.158, 21.857], [3.67, 2.053, 19.45], [4.771, 7.318, 19.929], [9.936, 0.889, 19.92], [0.908, 7.407, 23.667], [2.053, 9.156, 23.241], [9.964, 3.907, 22.143], [8.641, 6.902, 15.346], [8.598, 7.41, 23.616], [8.598, 0.408, 23.614], [7.88, 4.183, 14.95], [9.063, 2.785, 15.722], [4.716, 0.411, 22.139], [3.176, 10.47, 16.385], [5.827, 9.16, 21.851], [1.834, 2.437, 18.966], [8.549, 5.662, 21.657], [4.387, 3.899, 19.865], [7.194, 4.222, 19.68], [1.931, 7.742, 19.77], [9.331, 2.122, 17.666], [7.347, 6.515, 13.254], [4.374, 5.383, 15.929], [10.382, 9.588, 14.468], [6.8, 1.763, 16.182], [6.269, 0.066, 14.102], [5.925, 6.371, 15.542], [4.17, 3.677, 15.408], [0.498, 5.947, 15.249], [1.849, 5.266, 19.356], [4.015, 0.811, 14.887], [3.659, 5.951, 11.318], [5.3, 2.71, 16.542], [2.284, 2.468, 14.031], [4.749, 8.572, 15.122]]}, "run_times": ["melt and quench of 2 cells with the learned potential PET-MAD, 64 runs (161 atoms): 2,061 to 5,702 s each on 4 vCPUs (AMD EPYC, Intel Xeon).", "r²SCAN relaxation, 128 runs (161 atoms): 118 to 1,322 s each on 16 vCPUs (AMD EPYC, Intel Xeon).", "HSE06 single point, 4 runs (161 atoms): 533 to 965 s each on 16 vCPUs (AMD EPYC, Intel Xeon)."]}